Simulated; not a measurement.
{"formula": "BaCa", "space_group": "P4/nmm", "property": "relaxed structure and formation energy", "method": {"name": "r²SCAN", "program": "dft", "known_error": "On alloys and other crystals with few anions or none in our tests, it missed measured formation enthalpies by 0.05 eV per atom and volumes by 1.5% on average. Its competing phases and elements may have used one too. Put on one zero, their energies agreed within 0.13 meV per atom in nine of ten, but about one magnetic run in fifty ended in another state."}, "notes": ["A learned potential took the relaxation's first steps, and DFT finished it. No distortion of lower symmetry was looked for, except any that an order of spins or orbitals brings, so the crystal may be unstable against one.", "The hull is built from a list of measured and predicted phases of these elements, in the same method. Most of those were relaxed by a learned potential and then loosely by DFT, which in a few left the potential's cell as it was.", "The states at the Fermi level are averaged over about 0.1 eV.", "The formation energy is relative to bcc Ba and fcc Ca."], "caution": "Some of these results are doubtful; see the notes after them.", "values": {"formation_energy_eV_per_atom": 0.021, "energy_above_hull_meV_per_atom": 21, "cohesive_energy_eV_per_atom": 2.04, "band_gap_eV": 0.0, "states_at_fermi_level_per_eV_per_atom": 0.73, "unenhanced_sommerfeld_coefficient_mJ_per_K2_per_mol_of_atoms": 1.73, "density_g_per_cm3": 2.68, "volume_Å3_per_atom": 54.93, "magnetic_order": "none", "kind_of_order_is_decided_in_this_method": false, "dimensions_of_bonding": 3, "is_polar": false, "nearest_neighbours_Å": {"Ca–Ca": 3.81, "Ba–Ca": 4.17}, "neighbours": {"Ba": "5 Ca (4 at 4.17 and 1 at 4.58 Å) and 8 Ba (4 at 4.55 and 4 at 4.61 Å)", "Ca": "4 Ca at 3.81 Å and 5 Ba (4 at 4.17 and 1 at 4.58 Å)"}, "lowest_mixture_of_other_formulas": [{"formula": "Ba", "share_of_atoms": 0.5}, {"formula": "Ca", "share_of_atoms": 0.5}], "energy_above_that_mixture_meV_per_atom": 21}, "structure": {"origin_choice": 2, "cell": {"a": 4.607, "c": 10.352}, "sites": [["Ba", "2c", 0.25, 0.25, 0.1532], ["Ca", "2c", 0.25, 0.25, 0.5959]], "relaxed_in": "r²SCAN", "before_relaxation": {"source": "a calculated one from the Alexandria database", "space_group": "P4/nmm", "origin_choice": 2, "cell": {"a": 4.743, "c": 9.271}, "sites": [["Ba", "2c", 0.25, 0.25, 0.149], ["Ca", "2c", 0.25, 0.25, 0.6019]]}}, "notes_on_the_results": {"notes": ["Another structure of this formula, one from Alexandria in space group P4/nmm too, with much the same sites but 2% smaller in volume, lies 8 meV per atom above the crystal.", "No moments are counted, by the atomic spheres and the net moment, but the run that gives its energy is spin-polarised, which the real crystal may not be. Its spin density's absolute value adds up to 0.47 μB per atom. Other results here may be for a state without spin. A rougher run with a net moment of 1 μB held in the primitive cell lay 7.1 meV per atom lower, so a state with moments probably lies lower. In the run that had moments, the largest on an atom was 0.14 μB."]}, "run_times": {"relaxation_and_ground_state": ["The learned potential PET-MAD, first guess at the structure, which DFT may not use (4 atoms): 14 s on 4 vCPUs (Intel Xeon).", "r²SCAN single point, 9 runs: from 6 s (4 atoms, 144 k-points, light settings) to 32 s (4 atoms, 144 k-points, spin-polarised, light settings) on 4 vCPUs (AMD EPYC), summing to 3.5 min.", "r²SCAN relaxation, 4 runs (4 atoms, 192 k-points): from 11 s (2 steps) to 94 s (spin-polarised, 11 steps) on 4 vCPUs (AMD EPYC), summing to 2.8 min.", "r²SCAN relaxation, 4 runs: from 12 s (4 atoms, 980 k-points, 6 steps) to 62 s (8 atoms, 484 k-points, spin-polarised, 7 steps) on 16 vCPUs (AMD EPYC), summing to 2.1 min.", "r²SCAN single point with band energies, 2 runs (4 atoms, bands at 121 k-points): 16 s (196 k-points) and 23 s (968 k-points) on 4 vCPUs (AMD EPYC).", "r²SCAN single point with band energies (4 atoms, 968 k-points, bands at 121 k-points, spin-polarised): 33 s on 16 vCPUs (AMD EPYC).", "Together these used 72 vCPU-minutes."]}}